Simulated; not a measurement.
{"formula": "Ga3AlP4", "space_group": "P-43m", "property": "a dopant's or impurity's charge states, levels and formation energy", "of": {"defect": "As on Ga's site"}, "series": ["Guests on Ga's site in Ga3AlP4 (P-43m)", "As on Ga's site in different crystals"], "results": {"r²SCAN": {"method": {"name": "r²SCAN supercell at one k-point, searched from several starting structures in PBEsol, corrected for its size, and set against HSE06's band edges, with the energies of the states that are stable or nearly so from a larger supercell of 96 atoms", "program": "VASP 6.6.1 for the supercells and the alignment of the band edges, and our DFT code for the host's permittivities, gap in HSE06 and competing phases, with our own scripts for the search, the relaxations and the size correction", "known_error": "As it's run here, against 16 measured levels of s and p elements on a site (12 in Si or Ge), this method was 0.09 eV off on average, or 7% of the gap (34% at worst), where guessing mid-gap is 31% off. That passed our mark. It gave no value for 2 more. The tests of the method as it's run here weren't blind: the calculation, and our rules for which values count, were refined after results on those cases had been seen, though nothing was fitted to them. Formation energies were checked only for 8 interstitial 3d metals in Si, and were 0.43 eV (16%) from measured ones on average, and mostly too low.", "formation_energies": "They are VASP's, all raised by 0.01 eV, which is our DFT code's difference from it on single points at a charge of +1, each with its own elements. That is because VASP's PAW files here are lighter."}, "values": {"host_band_gap_in_HSE06_eV": 2.29, "stable_charges": [2, 1, 0], "further_charges_may_be_stable": true, "transition_levels": [{"charges": "+2/+1", "above_valence_band_eV": 0.72, "below_conduction_band_eV": 1.57}, {"charges": "+1/0", "above_valence_band_eV": 1.19, "below_conduction_band_eV": 1.09}], "formation_energy_with_fermi_level_at_valence_band_top_eV": {"+2": -0.1, "+1": 0.62, "0": 1.82, "-2": 6.43}, "formation_energy_with_fermi_level_in_mid_gap_eV": 1.77, "growth_for_these_energies": {"favours_the_defect": "most", "chemical_potentials_from_elements_at_0_K_eV": {"As": 0.0, "Ga": -1.05}, "in_equilibrium_with": ["elemental As", "elemental P", "solid GaP from the Materials Project"]}, "unpaired_electrons": {"+2": 0, "+1": 1, "0": 0}, "capture_of_a_carrier": {"charge_before": 0, "captures": "hole", "zero_phonon_line_eV": 1.19, "relaxation_energy_eV": 0.16, "mean_phonon_energy_meV": 38, "huang_rhys_factor": 4.3, "classical_barrier_to_nonradiative_capture_eV": 1.65, "emission_peak_if_radiative_eV": 1.03, "emission_width_at_300_K_eV": 0.23}}, "bader_charges": {"method": "Bader's partition of r²SCAN's density in our DFT code, on VASP's structures and spins, in units of e. They are usually much smaller than formal charges.", "by_the_cell's_charge": {"+2": {"guest": 0.28, "atom_that_it_replaces": 0.92, "nearest_neighbours": [{"element": "P", "count": 4, "mean_charge": -0.88, "in_the_perfect_crystal": -1.24}]}, "+1": {"guest": 0.34, "atom_that_it_replaces": 0.92, "nearest_neighbours": [{"element": "P", "count": 4, "mean_charge": -1.0, "in_the_perfect_crystal": -1.24}]}, "0": {"guest": 0.38, "atom_that_it_replaces": 0.92, "nearest_neighbours": [{"element": "P", "count": 4, "mean_charge": -1.12, "in_the_perfect_crystal": -1.24}]}}}, "second_code": {"method": "Our DFT code repeated the stable states in r²SCAN as single points on VASP's structures and spins, with its own PAW files and its own energies of the elements. It then searched each for a lower electronic state, with the spin free and the atoms held. The structures, the band edges, any change in a larger supercell and any hydrogen-like estimate are taken from the first calculation, so those aren't checked.", "levels_above_valence_band": {"(+2/+1)": {"VASP_eV": 0.72, "dft_eV": 0.73, "difference_as_percent_of_the_gap": 0.7}, "(+1/0)": {"VASP_eV": 1.19, "dft_eV": 1.2, "difference_as_percent_of_the_gap": 0.3}}, "formation_energy_from_the_elements_in_mid_gap": {"VASP_eV": 2.81, "dft_eV": 2.82, "difference_as_percent": 0.2}, "search_by_charge": {"+2": "It found no state more than 0.05 eV lower.", "+1": "It found no state more than 0.05 eV lower.", "0": "It found no state more than 0.05 eV lower."}}, "g0w0": {"method": "Our DFT code ran G₀W₀ from r²SCAN, without spin–orbit coupling, on the host's own cell, with a k-mesh of 3×3×3, and on the defect's closed shells, with the supercell's 48 sites and one k-point. A closed shell's quasiparticle gives the level with the atoms held, and our own code corrects that for the cell's size, taking its charge as a point. VASP's energy of the relaxation that follows is added where an electron leaves, and subtracted where one arrives. A level that takes several electrons at once is the mean of its steps. These levels weren't converged in the cell's size or checked against measurements, and a d or f level can depend strongly on the functional from which G₀W₀ starts.", "host's_gap_eV": 2.5, "levels": {"(+2/+1)": {"r²SCAN's_level_as_percent_of_HSE06's_gap": 31, "G₀W₀'s_level_above_its_valence_band_eV": 0.9, "as_percent_of_its_gap": 36, "steps": [{"from_charge": 2, "to_charge": 1, "G₀W₀'s_level_with_the_atoms_held_eV": 1.15, "r²SCAN's_relaxation_energy_eV": 0.24, "change_in_a_larger_supercell_eV": -0.02}]}, "(+1/0)": {"r²SCAN's_level_as_percent_of_HSE06's_gap": 52, "G₀W₀'s_level_above_its_valence_band_eV": 1.31, "as_percent_of_its_gap": 52, "steps": [{"from_charge": 0, "to_charge": 1, "G₀W₀'s_level_with_the_atoms_held_eV": 1.14, "r²SCAN's_relaxation_energy_eV": 0.16, "change_in_a_larger_supercell_eV": 0.01}]}}}}, "HSE06": {"method": {"name": "HSE06 supercell at one k-point, with the atoms relaxed from where r²SCAN left them after a search in PBEsol, and corrected for its size, with r²SCAN's changes of energy in a larger supercell of 96 atoms", "program": "Our DFT code, after the semilocal runs in VASP 6.6.1, with our own scripts for the search, the relaxations and the size correction", "known_error": "As it's run here, against 18 measured levels of s and p elements on a site (13 in Si or Ge), this method was 0.08 eV off on average, or 9% of the gap (36% at worst), and mostly too high, where guessing mid-gap is 32% off. That passed our mark. The tests of the method as it's run here weren't blind: the calculation, and our rules for which values count, were refined after results on those cases had been seen, though nothing was fitted to them."}, "values": {"host_band_gap_eV": 2.29, "stable_charges": [2, 1, 0], "further_charges_may_be_stable": true, "transition_levels": [{"charges": "+2/+1", "above_valence_band_eV": 0.84, "below_conduction_band_eV": 1.44}, {"charges": "+1/0", "above_valence_band_eV": 1.25, "below_conduction_band_eV": 1.03}], "capture_of_a_carrier": {"charge_before": 0, "captures": "hole", "zero_phonon_line_eV": 1.25, "relaxation_energy_eV": 0.18, "mean_phonon_energy_meV": 39, "huang_rhys_factor": 4.5, "classical_barrier_to_nonradiative_capture_eV": 1.64, "emission_peak_if_radiative_eV": 1.08, "emission_width_at_300_K_eV": 0.24}}}, "DD-RSH-CAM": {"method": {"name": "DD-RSH-CAM supercell at one k-point, with the atoms relaxed from where r²SCAN left them after a search in PBEsol, and corrected for its size, with r²SCAN's changes of energy in a larger supercell of 96 atoms", "program": "Our DFT code, after the semilocal runs in VASP 6.6.1, with our own scripts for the search, the relaxations and the size correction", "known_error": "As it's run here, against 16 measured levels of s and p elements on a site (13 in Si or Ge), this method was 0.10 eV off on average, or 10% of the gap (42% at worst), and mostly too high, where guessing mid-gap is 31% off. That passed our mark. It gave no value for 2 more. The tests of the method as it's run here weren't blind: the calculation, and our rules for which values count, were refined after results on those cases had been seen, though nothing was fitted to them."}, "values": {"host_band_gap_eV": 2.37, "stable_charges": [2, 1, 0], "further_charges_may_be_stable": true, "transition_levels": [{"charges": "+2/+1", "above_valence_band_eV": 0.96, "below_conduction_band_eV": 1.41}, {"charges": "+1/0", "above_valence_band_eV": 1.36, "below_conduction_band_eV": 1.01}], "capture_of_a_carrier": {"charge_before": 0, "captures": "hole", "zero_phonon_line_eV": 1.36, "relaxation_energy_eV": 0.17, "mean_phonon_energy_meV": 40, "huang_rhys_factor": 4.3, "classical_barrier_to_nonradiative_capture_eV": 2.05, "emission_peak_if_radiative_eV": 1.19, "emission_width_at_300_K_eV": 0.24}}}}, "agreement": "The functionals r²SCAN, HSE06 and DD-RSH-CAM agree that this defect can turn positive (a donor level), and that it is stable at a charge of +2, +1 and 0. A level counts here however deep it is, and needn't dope the crystal. Further charges may be stable in each. Of the levels that can be compared, (+2/+1) differs most: r²SCAN, HSE06 and DD-RSH-CAM put it 31%, 37% and 41% of the way up their gaps, and differ by 10% of the gap. These results aren't independent: the hybrids start from r²SCAN's structures and spins, or from each other's, and try no other charge, and r²SCAN takes HSE06's band edges.", "formation_energy_from_the_elements_in_mid_gap": {"about": "The guest comes from its element at 0 K, and any atom that it replaces returns to its own, so no compound limits their chemical potentials. The Fermi level is in the middle of HSE06's gap, and each method has its own lowest charge there. The elements have r²SCAN's structures and magnetic orders in each method, but for weak moments and moves worth under 0.05 eV, and any change that r²SCAN found in a larger supercell is added in each. Unless it's noted otherwise, the r²SCAN and rev-vdW-DF2 values are VASP's, shifted by our DFT code's difference from it on single points in r²SCAN. The HSE06 value comes from the same code and supercells as its levels, with no dispersion forces. The rev-vdW-DF2 value comes from single points in VASP on r²SCAN's structures and spins, at each charge within 0.5 eV of the lowest in r²SCAN. HSE06's and rev-vdW-DF2's formation energies haven't been checked against measurements. The charge in mid-gap is +1 in r²SCAN, +1 in HSE06, 0 in rev-vdW-DF2.", "r²SCAN": {"program": "VASP, shifted towards our DFT code", "charge": 1, "energy_eV": 2.82}, "HSE06": {"program": "our DFT code", "charge": 1, "energy_eV": 2.87, "by_charge_with_fermi_level_at_valence_band_top_eV": {"+2": 0.88, "+1": 1.72, "0": 2.98}}, "rev-vdW-DF2": {"program": "VASP, shifted towards our DFT code", "charge": 0, "energy_eV": 2.44}, "agreement": {"on_the_sign": "they agree", "spread_eV": 0.43, "spread_as_percent_of_the_mean_size": 16}}, "explaining_quantities": {"about": "These are for the first supercell, and the charges that came out stable, except those whose energy is only an estimate. Each functional relaxes from the last one's structure, and stops once it's predicted to gain under 8 meV more (16 in r²SCAN, after its first step), so distances may be a few hundredths of an Å off its own minimum, or still the last one's. One k-point can split bonds that should be equal, by as much as 6% for a soft centre in a narrow gap, and so a splitting of that size doesn't show a real distortion. A guest's move off its site may be false too. Orbitals are Kohn–Sham ones at the supercell's one k-point, which misses the band edges, and count from that functional's own valence-band top with no correction for the cell's charge, so they aren't transition levels. The nearest atoms needn't all be bonded.", "host_band_edges_on_r²SCAN's_structure_with_the_mean_potentials_aligned": {"r²SCAN": {"valence_band_top_eV": 0.0, "conduction_band_bottom_eV": 1.89}, "HSE06": {"valence_band_top_eV": -0.26, "conduction_band_bottom_eV": 2.03}}, "host_static_permittivity_in_r²SCAN_principal_values": [10.9, 10.9, 10.9], "r²SCAN": {"moments_and_shares": "within VASP's atomic spheres", "nearest_atoms_of_the_replaced_atom_Å": {"P": [2.36, 2.36, 2.36, 2.36]}, "by_charge": {"+2": {"no_atom_moved_in_this_functional": true, "nearest_atoms_Å": {"P": [2.35, 2.35, 2.35, 2.36]}, "guest_off_its_site_Å": 0.01, "largest_move_of_a_host_atom_Å": 0.07, "the_cell's_moment_μB": 0, "highest_filled_orbital": {"eV": -0.76, "percent_on_the_guest": 0}, "lowest_empty_orbital": {"eV": 1.03, "percent_on_the_guest": 23}}, "+1": {"no_atom_moved_in_this_functional": true, "nearest_atoms_Å": {"P": [2.42, 2.42, 2.43, 2.43]}, "guest_off_its_site_Å": 0.0, "largest_move_of_a_host_atom_Å": 0.06, "the_cell's_moment_μB": 1, "moment_on_the_guest_μB": 0.08, "highest_filled_orbital": {"eV": 0.79, "percent_on_the_guest": 22}, "lowest_empty_orbital": {"eV": 1.21, "percent_on_the_guest": 22}}, "0": {"nearest_atoms_Å": {"P": [2.5, 2.51, 2.51, 2.52]}, "guest_off_its_site_Å": 0.01, "largest_move_of_a_host_atom_Å": 0.16, "the_cell's_moment_μB": 0, "highest_filled_orbital": {"eV": 0.97, "percent_on_the_guest": 20}, "lowest_empty_orbital": {"eV": 1.9, "percent_on_the_guest": 16}}}}, "HSE06": {"moments_and_shares": "Hirshfeld's and Voronoi's, in our DFT code", "nearest_atoms_of_the_replaced_atom_Å": {"P": [2.36, 2.36, 2.36, 2.36]}, "by_charge": {"+2": {"nearest_atoms_Å": {"P": [2.34, 2.34, 2.35, 2.35]}, "guest_off_its_site_Å": 0.01, "largest_move_of_a_host_atom_Å": 0.07, "the_cell's_moment_μB": 0, "highest_filled_orbital": {"eV": -0.79, "percent_on_the_guest": 0}, "lowest_empty_orbital": {"eV": 1.57, "percent_on_the_guest": 13}}, "+1": {"no_atom_moved_in_this_functional": true, "nearest_atoms_Å": {"P": [2.42, 2.42, 2.43, 2.43]}, "guest_off_its_site_Å": 0.0, "largest_move_of_a_host_atom_Å": 0.06, "the_cell's_moment_μB": 1, "moment_on_the_guest_μB": 0.1, "highest_filled_orbital": {"eV": 0.95, "percent_on_the_guest": 12}, "lowest_empty_orbital": {"eV": 1.66, "percent_on_the_guest": 12}}, "0": {"nearest_atoms_Å": {"P": [2.49, 2.49, 2.5, 2.5]}, "guest_off_its_site_Å": 0.01, "largest_move_of_a_host_atom_Å": 0.14, "the_cell's_moment_μB": 0, "highest_filled_orbital": {"eV": 1.11, "percent_on_the_guest": 12}, "lowest_empty_orbital": {"eV": 2.32, "percent_on_the_guest": 10}}, "-1": {"is_settled": false, "nearest_atoms_Å": {"P": [2.43, 2.43, 2.61, 2.61]}, "guest_off_its_site_Å": 0.2, "largest_move_of_a_host_atom_Å": 0.2, "the_cell's_moment_μB": 1, "moment_on_the_guest_μB": 0.23, "highest_filled_orbital": {"eV": 1.8, "percent_on_the_guest": 20}, "lowest_empty_orbital": {"eV": 2.31, "percent_on_the_guest": 12}}}}, "DD-RSH-CAM": {"moments_and_shares": "Hirshfeld's and Voronoi's, in our DFT code", "nearest_atoms_of_the_replaced_atom_Å": {"P": [2.37, 2.37, 2.37, 2.37]}, "by_charge": {"+2": {"nearest_atoms_Å": {"P": [2.34, 2.34, 2.34, 2.34]}, "guest_off_its_site_Å": 0.01, "largest_move_of_a_host_atom_Å": 0.07, "the_cell's_moment_μB": 0, "highest_filled_orbital": {"eV": -0.77, "percent_on_the_guest": 0}, "lowest_empty_orbital": {"eV": 1.75, "percent_on_the_guest": 12}}, "+1": {"nearest_atoms_Å": {"P": [2.41, 2.42, 2.42, 2.42]}, "guest_off_its_site_Å": 0.0, "largest_move_of_a_host_atom_Å": 0.06, "the_cell's_moment_μB": 1, "moment_on_the_guest_μB": 0.11, "highest_filled_orbital": {"eV": 1.0, "percent_on_the_guest": 12}, "lowest_empty_orbital": {"eV": 1.83, "percent_on_the_guest": 12}}, "0": {"nearest_atoms_Å": {"P": [2.47, 2.48, 2.48, 2.49]}, "guest_off_its_site_Å": 0.01, "largest_move_of_a_host_atom_Å": 0.13, "the_cell's_moment_μB": 0, "highest_filled_orbital": {"eV": 1.15, "percent_on_the_guest": 12}, "lowest_empty_orbital": {"eV": 2.44, "percent_on_the_guest": 10}}, "-1": {"is_settled": false, "nearest_atoms_Å": {"P": [2.42, 2.42, 2.59, 2.59]}, "guest_off_its_site_Å": 0.19, "largest_move_of_a_host_atom_Å": 0.18, "the_cell's_moment_μB": 1, "moment_on_the_guest_μB": 0.21, "highest_filled_orbital": {"eV": 1.78, "percent_on_the_guest": 18}, "lowest_empty_orbital": {"eV": 2.43, "percent_on_the_guest": 12}}}}}, "structure": {"host": {"relaxed_in": "r²SCAN", "relaxed_by": "our DFT code", "cell": {"a": 5.459}, "sites": [["Ga", "3c", 0, 0.5, 0.5], ["Al", "1a", 0, 0, 0], ["P", "4e", 0.25, 0.25, 0.25]], "starting_structure": "an ordered model of a disordered alloy, made by putting other elements into a structure from the Materials Project or the Crystallography Open Database and relaxing it with the learned potential PET-OMat"}, "defect_in_r²SCAN": {"supercell_vectors_Å": [[-5.459, -5.459, 5.459], [-5.459, 5.459, 5.459], [-5.459, 0.0, -10.919]], "the_16_nearest_atoms_from_the_guest_by_charge_Å": {"+2": [["P", -1.37, -1.35, 1.35], ["P", 1.37, 1.35, 1.35], ["P", -1.37, 1.35, -1.36], ["P", 1.37, -1.35, -1.36], ["Al", 0.06, -2.73, 2.73], ["Al", -0.05, -2.73, -2.74], ["Ga", -2.75, -2.74, -0.07], ["Al", -0.04, 2.74, 2.74], ["Ga", 2.75, -2.74, 0.06], ["Al", 0.04, 2.74, -2.75], ["Ga", -2.75, 2.74, 0.04], ["Ga", -2.75, 0.06, 2.75], ["Ga", 2.76, 2.74, -0.05], ["Ga", 2.76, -0.06, 2.74], ["Ga", 2.75, 0.06, -2.76], ["Ga", -2.76, -0.06, -2.75]], "+1": [["P", -1.4, -1.4, 1.39], ["P", 1.4, -1.4, -1.4], ["P", -1.4, 1.4, -1.4], ["P", 1.4, 1.4, 1.4], ["Al", -0.04, -2.73, -2.74], ["Al", 0.04, -2.73, 2.74], ["Ga", -2.74, 0.04, 2.74], ["Ga", -2.75, -2.74, -0.04], ["Ga", 2.75, -2.74, 0.03], ["Al", -0.02, 2.75, 2.75], ["Al", 0.02, 2.75, -2.75], ["Ga", 2.75, 0.04, -2.75], ["Ga", 2.75, -0.02, 2.74], ["Ga", -2.75, -0.02, -2.75], ["Ga", -2.75, 2.75, 0.02], ["Ga", 2.76, 2.75, -0.03]], "0": [["P", 1.43, -1.45, -1.44], ["P", -1.44, -1.46, 1.44], ["P", -1.45, 1.45, -1.45], ["P", 1.46, 1.46, 1.45], ["Ga", -2.74, 0.01, 2.74], ["Ga", 2.75, 0.01, -2.75], ["Ga", 2.75, 0.0, 2.75], ["Al", 0.01, -2.75, 2.75], ["Al", 0.0, 2.76, 2.75], ["Al", 0.0, 2.75, -2.75], ["Al", -0.01, -2.75, -2.76], ["Ga", 2.75, -2.76, 0.0], ["Ga", -2.75, -0.01, -2.76], ["Ga", -2.75, 2.75, 0.0], ["Ga", -2.75, -2.76, -0.02], ["Ga", 2.76, 2.76, -0.01]]}}}, "notes": {"on all the methods": ["Charges from +2 to −2 were calculated, in a supercell of 48 atoms whose images lie 9.5 Å apart. There, at one mean-value k-point, away from Γ, VASP relaxed 57 defect structures with PBEsol, and then, with r²SCAN, the best at each charge that the defect held. A relaxation stops, often at its first step in the second functional, once it is predicted to gain under 4 meV more in the first or 8 meV in the second (16 after its first step), and that gain is counted. One that runs out of steps may have up to 50 meV left. The size correction (after Kumagai and Oba) uses a static permittivity of 10.9. Of the structures in PBEsol, 36 began from random distortions, at charges of +2, +1, 0, −1 and −2. Where PBEsol left other forms near the best there, the lowest few were relaxed in r²SCAN too. Last, two in PBEsol began from the best structure of a nearby charge. That stage found no clearly lower state that is counted. Since the first supercell's size can decide between close structures, one more of them, at a charge of −2, was relaxed in r²SCAN in a larger one too. No clearly lower state came of that.", "Only the nearest neighbours are listed, so longer bonds may be left out.", "Every value leaves out spin–orbit coupling, which in r²SCAN narrows the host's gap by 0.02 eV (1%).", "The host was relaxed with its symmetry kept. On a coarser k-mesh that both codes took, VASP's gap with the supercell's PAW files differs from our DFT code's in HSE06 by +0.000 eV (+0.0%), and in DD-RSH-CAM by +0.007 eV (+0.3%).", "DD-RSH-CAM's share of exact exchange comes from the electronic permittivity in r²SCAN, and wasn't made self-consistent. Fitted to the screening in the random-phase approximation on r²SCAN's bands, its inverse range is 1.25 Å⁻¹.", "The search can still miss a lower structure. In 91 settled defects of a random sample, twelve further random starting structures at each charge that they held lowered the least energy at some Fermi level by over 0.1 eV in 11, in r²SCAN's first supercell. The median of those falls was 0.4 eV (17% of the gap), and the largest 1.9 eV. Counting unstable charges too, 27 of 424 states fell by over 0.1 eV. This record's values include no such further random structures.", "To scale any error here, 0.1 eV is 4.4% of this crystal's gap in HSE06. The tests and other runs of ours that the methods' notes cite mostly used earlier builds of the programs."], "on r²SCAN": ["Aligned by the mean electrostatic potential, HSE06's valence-band top lies 0.26 eV below r²SCAN's, and its conduction-band bottom 0.14 eV above r²SCAN's, whose gap is 1.89 eV with the supercell's settings. Unless it is said below, a deep level stays put while those edges move, so its depth changes by that edge's shift.", "With r²SCAN, VASP also relaxed the states that are stable or nearly so in a larger supercell, of 96 atoms whose images lie 13.4 Å apart, and corrected them likewise. That changed their energies by +0.01 eV at +2, −0.01 eV at +1, 0.00 eV at 0, +0.07 eV at −1 and +0.03 eV at −2. The results include those changes, while the structures and the relaxation that follows a capture are the first cell's. Any other charge takes the change of the nearest one that was repeated. Counting from the valence-band top, the first cell alone gave (+2/+1) at 0.73 eV; (+1/0) at 1.19 eV.", "No negative state was found to be stable in the gap (though the crossing (0/−2) lies only 0.02 eV inside the conduction band).", "At a charge of +2, it has 4 P at 2.35 Å, where Ga had 4 P at 2.36 Å. At a charge of +1, with one unpaired electron and 78% of the atoms' spin on four P and one As, it has 4 P at 2.42 Å, where Ga had 4 P at 2.36 Å. At a charge of 0, it has 4 P at 2.51 Å, where Ga had 4 P at 2.36 Å.", "At a charge of −2 it or the atoms near it can rearrange, but the best such structure that was found misses being stable by 0.04 eV where it comes nearest: it has 3 P at 2.44 to 2.51 Å, where Ga had 4 P at 2.36 Å (of which 1 P is now 3.07 Å away), and lies 0.8 Å off the site.", "These energies put the crystal 3 meV per atom above its competing phases of other formulas, which is within the functional's error, so it is taken as level with them, which narrows the chemical potentials' range or fixes them.", "At a charge of 0 the defect can capture a hole from the valence-band top, which frees 1.19 eV. The atoms then move, by 1.3 amu^½ Å in mass-weighted distance, and give 0.16 eV to phonons, so the emission peaks at 1.03 eV. Of that relaxation, 0.04 eV is the correction for the cell's size, mostly for the ions' polarisation beyond it. The motion and its forces are only those within the cell. By the forces that set off that motion, the phonons' mean energy is 38 meV, and so the Huang–Rhys factor is 4.3. That makes the band 0.18 eV wide at half its height in the cold, and 0.23 eV at 300 K. The two states' parabolas cross 1.6 eV up, which is the classical barrier to capture without light. Any error in HSE06's gap passes into these energies. Stiff modes rule the phonons' mean energy, so the Huang–Rhys factor is a lower bound. In our tests of an earlier version of this method in GaN, emission peaks were 0.15 to 0.9 eV too low, or 4 to 26% of its gap.", "These numbers aren't settled, and are only for information. With the Fermi level at the valence-band top, the formation energy came out at 4.19 eV at a charge of −1.", "With the Fermi level less than 0.05 eV above the valence-band top its energy is below zero, so it would form until it had pushed the Fermi level back.", "The chemical potentials rest on energies at 0 K in r²SCAN, by our DFT code, of the elements, the host and any competing phases, each relaxed within its symmetry and searched for lower magnetic states in small cells. Those phases were picked from lists of known and predicted crystals by earlier calculations and learned potentials' estimates, so one may have been missed. Unmeasured cells that seem to be only the host with a little of the guest weren't counted."], "on HSE06": ["Our DFT code then relaxed the perfect cell and five of the defect's structures in HSE06, on the same lattice. The perfect cell's atoms hardly moved. The valence-band top and the gap of 2.29 eV are HSE06's by our DFT code for the crystal's own cell, whose atoms were relaxed likewise, but on a k-mesh and with its symmetry kept. That hardly changed the gap.", "A charge of −1 isn't counted, since its last carriers may belong to the host, and stay near the defect only in so small a cell. But it may be a real state of the defect.", "At each structure's end our DFT code searched for a lower electronic state, with the net spin free. The atoms were held in that search, so it can miss a state that is lower only once they have moved. For the states that count it found none more than 0.03 eV lower.", "With r²SCAN, VASP also relaxed the states that are stable or nearly so in a larger supercell, of 96 atoms whose images lie 13.4 Å apart, and corrected them likewise. That changed their energies by +0.01 eV at +2, −0.01 eV at +1, 0.00 eV at 0, +0.07 eV at −1 and +0.03 eV at −2. HSE06 wasn't run in that cell, and its energies at those charges are given the same changes. Any other charge takes the change of the nearest one that was repeated.", "As the Fermi level rises through the gap, the defect's charge seems to go from +2 to +1, then 0, then −1. (+2/+1) lies 0.84 eV above the valence-band top and 1.44 eV below the conduction-band bottom. (+1/0) lies 1.25 eV above the valence-band top and 1.03 eV below the conduction-band bottom. (0/−1) isn't settled, and came out 2.29 eV above the valence-band top and 0.00 eV below the conduction-band bottom.", "Counting from the valence-band top, the study from r²SCAN's energies, in the same gap, has (+2/+1) at 0.72 eV; (+1/0) at 1.19 eV.", "At a charge of +2, it has 4 P at 2.35 Å, where Ga had 4 P at 2.36 Å. At a charge of +1, with one unpaired electron and 67% of the atoms' spin on four P and one As, it has 4 P at 2.42 Å, where Ga had 4 P at 2.36 Å. At a charge of 0, it has 4 P at 2.49 Å, where Ga had 4 P at 2.36 Å. At a charge of −1, with one unpaired electron, it has 4 P at 2.43 to 2.61 Å, where Ga had 4 P at 2.36 Å.", "At a charge of −2 it can rearrange, but the best such structure that was found misses being stable by 0.06 eV where it comes nearest: it has 3 P at 2.43 to 2.50 Å, where Ga had 4 P at 2.36 Å (of which 1 P is now 3.07 Å away), and lies 0.8 Å off the site.", "The defect's own relaxation in HSE06 gained 0.00 eV at +2, 0.00 eV at +1, 0.00 eV at 0, 0.01 eV at −1 and 0.01 eV at −2.", "At a charge of 0 the defect can capture a hole from the valence-band top, which frees 1.25 eV. The atoms then move, by 1.2 amu^½ Å in mass-weighted distance, and give 0.18 eV to phonons, so the emission peaks at 1.08 eV. Of that relaxation, 0.04 eV is the correction for the cell's size, mostly for the ions' polarisation beyond it. The motion and its forces are only those within the cell. By the forces that set off that motion, the phonons' mean energy is 39 meV, and so the Huang–Rhys factor is 4.5. That makes the band 0.20 eV wide at half its height in the cold, and 0.24 eV at 300 K. The two states' parabolas cross 1.6 eV up, which is the classical barrier to capture without light. Any error in HSE06's gap passes into these energies. Stiff modes rule the phonons' mean energy, so the Huang–Rhys factor is a lower bound. This hybrid's light, as it's calculated here, wasn't checked against measurement."], "on DD-RSH-CAM": ["Our DFT code then relaxed the perfect cell and five of the defect's structures in DD-RSH-CAM, on the same lattice. The perfect cell's atoms moved by up to 0.01 Å, which gained 0.01 eV, and the defect's structures were given the same moves beforehand. The valence-band top and the gap of 2.38 eV are DD-RSH-CAM's by our DFT code for the crystal's own cell, whose atoms were relaxed likewise, but on a k-mesh and with its symmetry kept. That widened the gap by 0.01 eV. DD-RSH-CAM's share of exact exchange falls from 100% at short range to 11% at long range, which is the inverse of the crystal's electronic permittivity, and is half way between at 0.4 Å.", "A charge of −1 isn't counted, since its last carriers may belong to the host, and stay near the defect only in so small a cell. But it may be a real state of the defect.", "At each structure's end our DFT code searched for a lower electronic state, with the net spin free. The atoms were held in that search, so it can miss a state that is lower only once they have moved. For the states that count it found none more than 0.03 eV lower.", "With r²SCAN, VASP also relaxed the states that are stable or nearly so in a larger supercell, of 96 atoms whose images lie 13.4 Å apart, and corrected them likewise. That changed their energies by +0.01 eV at +2, −0.01 eV at +1, 0.00 eV at 0, +0.07 eV at −1 and +0.03 eV at −2. DD-RSH-CAM wasn't run in that cell, and its energies at those charges are given the same changes. Any other charge takes the change of the nearest one that was repeated.", "As the Fermi level rises through the gap, the defect's charge seems to go from +2 to +1, then 0, then −1. (+2/+1) lies 0.96 eV above the valence-band top and 1.41 eV below the conduction-band bottom. (+1/0) lies 1.36 eV above the valence-band top and 1.01 eV below the conduction-band bottom. (0/−1) isn't settled, and came out 2.33 eV above the valence-band top and 0.04 eV below the conduction-band bottom.", "Counting from the valence-band top, the study from r²SCAN's energies, in HSE06's gap of 2.3 eV, has (+2/+1) at 0.72 eV; (+1/0) at 1.19 eV. That puts (+2/+1) 1.57 eV and (+1/0) 1.09 eV below HSE06's conduction-band bottom.", "At a charge of +2, it has 4 P at 2.34 Å, where Ga had 4 P at 2.37 Å. At a charge of +1, with one unpaired electron and 66% of the atoms' spin on four P and one As, it has 4 P at 2.42 Å, where Ga had 4 P at 2.37 Å. At a charge of 0, it has 4 P at 2.48 Å, where Ga had 4 P at 2.37 Å. At a charge of −1, with one unpaired electron, it has 4 P at 2.42 to 2.59 Å, where Ga had 4 P at 2.37 Å.", "At a charge of −2 it can rearrange, but the best such structure that was found misses being stable by 0.04 eV where it comes nearest: it has 3 P at 2.42 to 2.50 Å, where Ga had 4 P at 2.37 Å (of which 1 P is now 3.03 Å away), and lies 0.8 Å off the site.", "The defect's own relaxation in DD-RSH-CAM gained 0.01 eV at +2, 0.00 eV at +1, 0.01 eV at 0, 0.02 eV at −1 and 0.02 eV at −2.", "At a charge of 0 the defect can capture a hole from the valence-band top, which frees 1.36 eV. The atoms then move, by 1.1 amu^½ Å in mass-weighted distance, and give 0.17 eV to phonons, so the emission peaks at 1.19 eV. Of that relaxation, 0.04 eV is the correction for the cell's size, mostly for the ions' polarisation beyond it. The motion and its forces are only those within the cell. By the forces that set off that motion, the phonons' mean energy is 40 meV, and so the Huang–Rhys factor is 4.3. That makes the band 0.20 eV wide at half its height in the cold, and 0.24 eV at 300 K. The two states' parabolas cross 2.0 eV up, which is the classical barrier to capture without light. Any error in DD-RSH-CAM's gap passes into these energies. Stiff modes rule the phonons' mean energy, so the Huang–Rhys factor is a lower bound. This hybrid's light, as it's calculated here, wasn't checked against measurement."]}, "run_times": ["HSE06 single point, with a search for lower states, in our DFT code, 2 runs (48 atoms): 96 to 124 s each on 8 vCPUs (AMD EPYC, Intel Xeon).", "HSE06 relaxation, with a search for lower states, in our DFT code, 6 runs (48 atoms): 35 to 516 s each on 8 vCPUs (AMD EPYC, Intel Xeon).", "HSE06 band edges of the host in our DFT code (8 atoms): 6 s on 16 vCPUs (AMD EPYC).", "HSE06 relaxation of the host's own cell in our DFT code (8 atoms): 9 s on 8 vCPUs (AMD EPYC).", "HSE06 band edges of the host in our DFT code (8 atoms): 7 s on 8 vCPUs (AMD EPYC).", "DD-RSH-CAM single point, with a search for lower states, in our DFT code, 2 runs (48 atoms): 88 to 290 s each on 8 vCPUs (AMD EPYC, Intel Xeon).", "DD-RSH-CAM relaxation, with a search for lower states, in our DFT code, 6 runs (48 atoms): 55 to 488 s each on 8 vCPUs (AMD EPYC, Intel Xeon).", "DD-RSH-CAM band edges of the host in our DFT code (8 atoms): 7 s on 16 vCPUs (AMD EPYC).", "DD-RSH-CAM relaxation of the host's own cell in our DFT code (8 atoms): 35 s on 8 vCPUs (Intel Xeon).", "DD-RSH-CAM band edges of the host in our DFT code (8 atoms): 15 s on 8 vCPUs (AMD EPYC).", "HSE06 single point of a reference in our DFT code, 2 runs (2 to 4 atoms): 23 to 28 s each on 8 vCPUs (AMD EPYC).", "r²SCAN single point, with a search for lower states, in our DFT code, 4 runs (48 atoms): 28 to 77 s each on 8 vCPUs (AMD EPYC, Intel Xeon).", "r²SCAN single point of a reference in our DFT code, 2 runs (2 to 4 atoms): 4 to 5 s each on 8 vCPUs (AMD EPYC).", "G₀W₀ of the host in our DFT code (8 atoms): 12 s on 16 vCPUs (Intel Xeon).", "G₀W₀ of a doped supercell in our DFT code, 2 runs (48 atoms): 81 to 123 s each on 16 vCPUs (Intel Xeon)."]}